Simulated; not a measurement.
{"formula": "Mn3TiO6", "space_group": "P1", "property": "magnetic ground state among collinear orders", "method": {"name": "r²SCAN+U (U = 1.7 eV on Mn and 1.4 eV on Ti)", "program": "dft", "known_error": "On oxides and halides with a U in our tests, it told rightly whether a magnet has a net moment or is an antiferromagnet in 158 of 184, missed measured ordered moments by 0.3 μB on average, and gave an order to 10 of 11 that really have none. Its competing phases and elements may have used any of our builds. Put on one zero, their energies agreed within 0.13 meV per atom in nine of ten, but about one magnetic run in fifty ended in another state."}, "notes": ["The moments are spins alone, and a site's is that within a sphere whose radius is about 0.4 of its atom's shortest bond.", "A label such as Mn1 counts that element's sites, in the structure's order.", "In our tests on oxides, the gap in r²SCAN with a U missed measured ones by 0.5 eV on average, and was about as often too wide as too narrow.", "With a U, an order of the d orbitals can distort a crystal far more than it really does."], "caution": "Some of these results are doubtful; see the notes after them.", "structure": {"cell": {"a": 6.001, "b": 6.006, "c": 6.075, "alpha": 93.05, "beta": 91.7, "gamma": 91.95}, "sites": [["Mn", "1a", 0, 0, 0], ["Mn", "1a", 0.1125, 0.1483, 0.5004], ["Mn", "1a", 0.2653, 0.6188, 0.8072], ["Mn", "1a", 0.4765, 0.3258, 0.1616], ["Mn", "1a", 0.5952, 0.8406, 0.2829], ["Mn", "1a", 0.7535, 0.5136, 0.6513], ["Ti", "1a", 0.0364, 0.5776, 0.2371], ["Ti", "1a", 0.5455, 0.0715, 0.7313], ["O", "1a", 0.1025, 0.2783, 0.1261], ["O", "1a", 0.144, 0.5069, 0.5248], ["O", "1a", 0.2282, 0.9957, 0.775], ["O", "1a", 0.3358, 0.6624, 0.117], ["O", "1a", 0.4132, 0.1157, 0.4198], ["O", "1a", 0.4971, 0.3969, 0.8115], ["O", "1a", 0.5959, 0.7785, 0.628], ["O", "1a", 0.6526, 0.0451, 0.0196], ["O", "1a", 0.739, 0.5097, 0.3112], ["O", "1a", 0.8365, 0.2064, 0.6467], ["O", "1a", 0.9594, 0.6761, 0.9139], ["O", "1a", 0.9754, 0.8925, 0.3035]], "relaxed_in": "r²SCAN+U (U = 1.7 eV on Mn and 1.4 eV on Ti)", "starting_structure": "a calculated one from the Alexandria database"}, "values": {"magnetic_order": "ferromagnetic", "kind_of_order_is_decided_in_this_method": true, "net_moment_μB_per_formula_unit": 13.0, "magnetisation_T": 1.39, "site_moments_μB": {"Mn1": 3.35, "Mn2": 3.45, "Mn6": 3.4, "Mn3": 3.43, "Mn4": 4.07, "Mn5": 4.06, "Ti2": 0.1, "Ti1": 0.09, "O1": 0.03, "O12": 0.04, "O11": -0.04, "O2": 0.04, "O9": 0.05, "O8": 0.06}, "list_of_orders": [{"order": "parallel spins", "energy_meV_per_magnetic_atom": 0}, {"order": "spins opposed in 2/5 of the Mn–Mn pairs at 3.16 Å and none at 3.83 Å", "energy_meV_per_magnetic_atom": 1.6}, {"order": "spins opposed in 2/5 of the Mn–Mn pairs at 3.16 Å and all at 3.83 Å", "energy_meV_per_magnetic_atom": 2.3}, {"order": "spins opposed in 7/10 of the Mn–Mn pairs at 3.16 Å and none at 3.83 Å", "energy_meV_per_magnetic_atom": 2.6}, {"order": "spins opposed in all of the Mn–Mn pairs at 3.16 Å and none at 3.83 Å", "energy_meV_per_magnetic_atom": 15.2}]}, "ground_state": {"method": "r²SCAN+U", "program": "dft", "energy_above_hull_meV_per_atom": 74}, "notes_on_the_results": {"notes": ["By their coarse meshes of k-points, the list's energies can be several meV off.", "The crystal's relaxation began in space group R-3 with 20 atoms in the primitive cell, and didn't keep that symmetry.", "This is the lowest state found from 42 collinear starts. The list's distances and energies, per Mn, are from rougher runs with fewer k-points, on the structure to which parallel spins first relaxed. With the two compared states relaxed and with the full k-points, the best other state (spins opposed in half of the pairs at 3.16 Å and half at 3.83 Å) lies 7.5 meV per Mn higher. The gap depends on the magnetic order: on the k-points of the final runs in r²SCAN+U, an order with opposed spins at +7.5 meV per Mn has a gap about 0.3 eV wider than the given order's. The list leaves out further states, from +3.4 up.", "Parallel spins gain 19.7 meV per Mn by a distortion that changes the crystal's symmetry, to which an opposed order led.", "Another order, which lay 1.6 meV per Mn above parallel spins in the rougher runs, has no final run on this state's structure. So their lead may be smaller.", "The electrons with a U may settle in several states, and this is the lowest that a search found in this cell. The orbitals with a U have less symmetry than the starting structure, and the atoms were free to follow."]}}